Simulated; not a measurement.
{"formula": "Ti2NiPd", "space_group": "Pmm2", "property": "magnetic ground state among collinear orders", "method": {"name": "r²SCAN", "program": "dft", "known_error": "On metals with no moment on V to Ni or in an f shell in our tests, it told rightly whether a magnet has a net moment or is an antiferromagnet in 4 of 7, gave moments to 7 of 18 that have no magnetic order, and made weak magnets' moments several times too large. Its competing phases and elements may have used any of our builds. Put on one zero, their energies agreed within 0.13 meV per atom in nine of ten, but about one magnetic run in fifty ended in another state."}, "notes": ["The moments are spins alone, and a site's is that within a sphere whose radius is about 0.4 of its atom's shortest bond.", "A label such as Ti1 counts that element's sites, in the structure's order.", "Plain r²SCAN's moments in the antiferromagnetic metals that we tested were about right where the measured ones are large, but 1 to 2 μB too high where those are about 2 μB or less. Plain r²SCAN also gives moments, small or large, to many metals that have no magnetic order."], "caution": "Some of these results are doubtful; see the notes after them.", "values": {"magnetic_order": "antiferromagnetic", "kind_of_order_is_decided_in_this_method": false, "net_moment_μB_per_formula_unit": 0.0, "site_moments_μB": {"Ti1": [0.29, -0.29], "Ti2": [0.26, -0.26], "Ni": [0.16, -0.16]}, "list_of_orders": [{"order": "the ground state's order (spins opposed in none of the Ti1–Ti1 pairs at 2.76 Å, all of the Ni–Ti1 pairs at 2.84 Å, all of the Ti1–Ti2 pairs at 2.97 Å, none at 3.54 Å and all of the Ti1–Ti1 pairs at 4.76 Å)", "energy_meV_per_magnetic_atom": -1.7}, {"order": "spins opposed in none of the Ti1–Ti1 pairs at 2.76 Å, half of the Ti1–Ti2 pairs at 2.97 Å, half at 3.54 Å and all of the Ti1–Ti1 pairs at 4.76 Å (0.1 μB on Ni)", "energy_meV_per_magnetic_atom": -1.5}, {"order": "spins opposed in none of the Ti1–Ti1 pairs at 2.76 Å, none of the Ti1–Ti2 pairs at 2.97 Å, all at 3.54 Å and all of the Ti1–Ti1 pairs at 4.76 Å (no moment on Ni)", "energy_meV_per_magnetic_atom": -0.4}, {"order": "parallel spins (0.1 μB on Ni)", "energy_meV_per_magnetic_atom": 0}]}, "structure": {"cell": {"a": 2.756, "b": 4.409, "c": 4.761}, "sites": [["Ti", "1a", 0, 0, 0], ["Ti", "1b", 0, 0.5, 0.4181], ["Ni", "1c", 0.5, 0, 0.5233], ["Pd", "1d", 0.5, 0.5, 0.8897]], "relaxed_in": "r²SCAN", "starting_structure": "a calculated one from the Materials Project"}, "ground_state": {"method": "r²SCAN", "program": "dft", "energy_above_hull_meV_per_atom": 69}, "notes_on_the_results": {"notes": ["By their coarse meshes of k-points, the list's energies can be several meV off.", "The magnetic order is undecided, since the lowest states are too close to rank with confidence. One of them has a net moment of 0.7 μB per formula unit, and the values are for another. Spins are parallel out to 2.76 Å, and opposed in all of the Ni–Ti1 pairs at 2.85 Å and in all of the Ti1–Ti2 pairs at 2.97 Å. The spins form (001) layers 2.2 to 2.5 Å apart, two up and two down. DFT often gives a metal weak moments that the real one lacks, so this one's may not be real.", "This is the lowest state found from 14 collinear starts. The list's distances and energies, per Ti or Ni atom, are from rougher runs with fewer k-points, on the structure relaxed from parallel spins. With the two compared states relaxed and with the full k-points, this state lies 2.1 meV per Ti or Ni atom below parallel spins. The list leaves out further states, from +0.4 up."]}}